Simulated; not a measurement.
{"formula": "Ba3(BO3)P", "space_group": "P6_3/mmc", "property": "electric field gradients and quadrupole couplings", "method": {"name": "r²SCAN", "program": "dft", "known_error": "In our tests on 74 crystals, 83 quadrupole couplings of various elements lay typically 10% from the measured ones, and within 25% four times in five, though small ones can be far off."}, "notes": ["The gradients are for atoms at rest. Vzz is the tensor's principal value of largest size. A coupling is the size of eQVzz/h, for the isotope's tabulated quadrupole moment Q (Stone, IAEA, INDC(NDS)-0833, 2021). A site's number counts its element's sites in the structure's order.", "The remaining notes are on the crystal's structure and ground state.", "The gap in r²SCAN is typically 20 to 30% too narrow, by our tests."], "values": {"sites": {"Ba1": {"Vzz_1e21_V_per_m2": 12.9, "asymmetry": 0.0, "isotope": "137Ba", "quadrupole_coupling_size_MHz": 73.7, "highest_NQR_line_MHz": 36.9}, "Ba2": {"Vzz_1e21_V_per_m2": -2.45, "asymmetry": 0.0, "isotope": "137Ba", "quadrupole_coupling_size_MHz": 14.0, "highest_NQR_line_MHz": 6.99}, "B": {"Vzz_1e21_V_per_m2": 2.69, "asymmetry": 0.0, "Vzz_axis": "along c", "isotope": "11B", "quadrupole_coupling_size_MHz": 2.64, "highest_NQR_line_MHz": 1.32}, "P": {"Vzz_1e21_V_per_m2": -1.1, "asymmetry": 0.0}, "O": {"Vzz_1e21_V_per_m2": -5.63, "asymmetry": 0.65, "isotope": "17O", "quadrupole_coupling_size_MHz": 3.48, "highest_NQR_line_MHz": 0.977}}}, "structure": {"cell": {"a": 5.515, "c": 13.621}, "sites": [["Ba", "2b", 0, 0, 0.25], ["Ba", "4f", "1/3", "2/3", 0.599], ["B", "2c", "1/3", "2/3", 0.25], ["P", "2a", 0, 0, 0], ["O", "6h", 0.4786, 0.9572, 0.25]], "relaxed_in": "r²SCAN", "starting_structure": "a measured one from the Crystallography Open Database"}, "ground_state": {"method": "r²SCAN", "program": "dft", "energy_above_hull_meV_per_atom": 0, "magnetic_order": "none"}, "notes_on_the_results": {"notes": ["By Löwdin's projections, B's p orbital along the axis of Vzz holds 0.55 electrons, and the two across it 0.65 each on average. These counts move charge from anions to cations, so they compare only between sites with like neighbours, and to about 0.03 electron. So small an imbalance says little about the gradient."]}, "run_times": {"this_property": ["r²SCAN single point with electric field gradients (16 atoms, 147 k-points): 11 s on 4 vCPUs (AMD EPYC).", "r²SCAN single point (16 atoms, 147 k-points): 16 s on 4 vCPUs (AMD EPYC).", "Together these used 1.8 vCPU-minutes."]}}